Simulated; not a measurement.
{"formula": "Fr2TiTe3", "space_group": "Cmcm", "property": "relaxed structure and formation energy", "method": {"name": "r²SCAN+rVV10", "program": "dft", "known_error": "On compounds with a large volume per atom in our tests, it missed measured formation enthalpies by 0.06 eV per atom and volumes by 1.7% on average."}, "notes": ["A learned potential took the relaxation's first steps, and DFT finished it. No distortion of lower symmetry was looked for, except any that an order of spins or orbitals brings, so the crystal may be unstable against one.", "The values with spin–orbit coupling rest on a further run, with no atom moved. All the others leave it out.", "The hull is built from a list of measured and predicted phases of these elements, in the same method. Most of those were relaxed by a learned potential and then loosely by DFT, which in a few left the potential's cell as it was.", "A label such as Te1 counts that element's sites, in the structure's order.", "Our list of phases has no other structure of this formula, so none was compared.", "Nearly all the compounds of Fr from which the hull is built are copies of like elements' compounds, so a missing competing phase is likelier than usual.", "Francium has no stable isotope, so this crystal is radioactive.", "Without spin–orbit coupling, a narrow gap in r²SCAN+rVV10 of a compound of Sb, Te, Hg or Tl can be too wide as well as too narrow."], "structure": {"cell": {"a": 13.705, "b": 10.24, "c": 7.382}, "sites": [["Fr", "8g", 0.1507, 0.1663, 0.25], ["Ti", "4c", 0, 0.5799, 0.25], ["Te", "4c", 0, 0.8323, 0.25], ["Te", "8e", 0.3646, 0, 0]], "relaxed_in": "r²SCAN+rVV10", "before_relaxation": {"source": "a guess, made by putting other elements into another crystal's structure, with its cell estimated from like compounds, by learned potentials and a fit to DFT's volumes", "space_group": "Cmcm", "cell": {"a": 14.118, "b": 10.256, "c": 7.395}, "sites": [["Fr", "8g", 0.1512, 0.1649, 0.25], ["Ti", "4c", 0, 0.5815, 0.25], ["Te", "4c", 0, 0.8367, 0.25], ["Te", "8e", 0.3653, 0, 0]]}}, "values": {"formation_energy_eV_per_atom": -1.109, "energy_above_hull_meV_per_atom": 0, "band_gap_eV": 0.71, "gap_is_direct": true, "least_direct_gap_eV": 0.71, "density_g_per_cm3": 5.62, "volume_Å3_per_atom": 43.16, "magnetic_order": "none", "formation_energy_with_spin_orbit_eV_per_atom": -1.108, "band_gap_with_spin_orbit_eV": 0.66, "least_direct_gap_with_spin_orbit_eV": 0.66, "dimensions_of_bonding": 3, "is_polar": false, "nearest_neighbours_Å": {"Ti–Te": 2.58, "Fr–Te": 3.86}, "neighbours": {"Fr": "7 Te at 3.86 to 4.23 Å and 1 Fr at 4.13 Å", "Ti": "5 Te (1 at 2.58 and 4 at 2.74 Å) [TiTe₅ square pyramid]", "Te1": "1 Ti at 2.58 Å and 6 Fr (2 at 4.00 and 4 at 4.23 Å)", "Te2": "2 Ti at 2.74 Å (95° apart) and 4 Fr (2 at 3.86 and 2 at 3.89 Å)"}, "lowest_mixture_of_other_formulas": [{"formula": "Fr5Ti2Te6", "space_group": "C2/c", "share_of_atoms": 0.798, "formation_energy_eV_per_atom": -1.118, "structure_is_by_analogy": true}, {"formula": "Fr3Ti3Te11", "space_group": "P2_1/c", "share_of_atoms": 0.149, "formation_energy_eV_per_atom": -0.851, "structure_is_by_analogy": true}, {"formula": "TiTe2", "space_group": "P-3m1", "share_of_atoms": 0.053, "formation_energy_eV_per_atom": -0.83, "structure_is_from": "the Materials Project"}], "energy_above_that_mixture_meV_per_atom": -46}, "notes_on_the_results": {"notes": ["Through its 5 Te, Ti shares edges with 2 Ti. That count leaves out Fr.", "The formation energy is relative to bcc Fr (a calculated form, as the solid has never been made), ω-Ti (lower in r²SCAN+rVV10 than its usual form) and trigonal Te.", "The relaxed crystal is itself among the listed phases, one built by analogy with a form of Cs₂TiS₃.", "No moments survive from a start with parallel spins.", "The band gap is direct, at the zone-boundary point k = (1, 0, 0). The conduction bands are as low at Γ, to within 0.01 eV. Here k is in the reciprocal axes of the conventional cell."]}, "run_times": {"relaxation_and_ground_state": ["The learned potential PET-MAD, first guess at the structure, which DFT may not use (12 atoms): 12 s on 4 vCPUs (Intel Xeon).", "r²SCAN+rVV10 single point, 2 runs (12 atoms): 44 s (24 k-points) and 2.0 min (3×3×3 k-mesh, spin-polarised) on 4 vCPUs (Intel Xeon).", "r²SCAN+rVV10 single point (12 atoms, 128 k-points): 29 s on 16 vCPUs (Intel Xeon).", "r²SCAN+rVV10 relaxation, 2 runs (12 atoms): 39 s (105 k-points, 2 steps) and 3.0 min (36 k-points, 8 steps) on 16 vCPUs (Intel Xeon).", "r²SCAN+rVV10 single point with band energies (12 atoms, 48 k-points, bands at 71 k-points): 16 s on 16 vCPUs (AMD EPYC).", "r²SCAN+rVV10 single point with band energies (12 atoms, 48 k-points, bands at 8 k-points): 74 s on 4 vCPUs (Intel Xeon).", "r²SCAN+rVV10+SOC single point with band energies (12 atoms, 24 k-points, bands at 11 k-points): 2.8 min on 16 vCPUs (Intel Xeon).", "Together these used 2.2 vCPU-hours."]}}